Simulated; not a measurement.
{"formula": "LiMg4Os2H13", "space_group": "P6_3/mmc", "property": "surface energy and band edges", "of": {"face": "(0 0 0 1)", "termination": "MgH3, with Os at 0.97 Å beneath it as cut"}, "method": {"name": "r²SCAN on a slab, with HSE06 for the band edges that are marked so", "program": "dft", "known_error": "In our tests on ten faces, ionisation energies were on average 0.4 eV off in HSE06 and 0.8 in r²SCAN, and up to 1.1 and 1.7 too low (MgO), and seven faces' affinities 0.3 and 0.4 eV off on average, and up to 0.9 and 1.2; the surface energy is untested."}, "notes": ["The cut breaks 31.4 Mg–H (2.35 Å) bonds per nm², for the two new faces together.", "The slab is bare and stoichiometric. A learned potential (PET-OMat) chose its cut and starting positions, from which r²SCAN relaxed it, with its middle held. A reconstruction may have been missed.", "The remaining notes are on the crystal's structure and ground state.", "The gap in r²SCAN is typically 20 to 30% too narrow, by our tests.", "With spin–orbit coupling a gap in r²SCAN is usually too narrow, so it needn't be nearer the real one than the gap without."], "values": {"surface_energy_J_per_m2": 0.52, "ionisation_energy_eV": 5.39, "electron_affinity_eV": 1.65, "ionisation_energy_hse06_eV": 5.95, "electron_affinity_hse06_eV": 1.35, "gap_at_face_eV": 3.74, "tensile_surface_stress_averaged_over_directions_N_per_m": 0.7, "outer_atoms_move_out_from_slab_middle_A": {"Mg": -0.34, "H": 0.09}}, "structure": {"cell": {"a": 4.696, "c": 18.359}, "sites": [["Li", "2c", "1/3", "2/3", 0.25], ["Mg", "4e", 0, 0, 0.1493], ["Mg", "4f", "1/3", "2/3", 0.5525], ["Os", "4f", "1/3", "2/3", 0.1046], ["H", "2b", 0, 0, 0.25], ["H", "12k", 0.1648, 0.3296, 0.0514], ["H", "12k", 0.4992, 0.9984, 0.1604]], "relaxed_in": "r²SCAN", "starting_structure": "a calculated one from the Materials Project", "slab": {"atoms": 80, "thickness_A": 36.7, "surface_cell": {"a": 4.7, "b": 4.7, "gamma": 120.0}}}, "ground_state": {"method": "r²SCAN", "program": "dft", "energy_above_hull_meV_per_atom": 0, "magnetic_order": "none"}, "notes_on_the_results": {"notes": ["The values leave out spin–orbit coupling, which takes the crystal's gap from 3.74 to 3.61 eV, and can move both band edges."]}, "run_times": {"this_property": ["The learned potential PET-OMat, first guess at the structure, which DFT may not use (40 atoms): 7 s on 4 vCPUs (AMD EPYC).", "The learned potential PET-OMat, screening and relaxations of candidate slabs, 4 runs: from 3.5 min (at most 128 atoms, 1 face) to 12 min (at most 200 atoms, 5 faces) on 16 vCPUs (AMD EPYC), summing to 27 min.", "r²SCAN relaxation in a fixed cell, 8 runs (cell with vacuum): from 10 s (40 atoms, 16 k-points, 5 steps) to 87 s (200 atoms, 4 k-points, 12 steps) on 16 vCPUs (AMD EPYC), summing to 5.7 min.", "r²SCAN single point, 5 runs (40 atoms): from 9 s (9 k-points, cell with vacuum) to 25 s (70 k-points) on 4 vCPUs (AMD EPYC), summing to 79 s.", "r²SCAN single point, 9 runs (cell with vacuum): from 10 s (80 atoms, 25 k-points) to 75 s (200 atoms, 10 k-points) on 16 vCPUs (AMD EPYC), summing to 5.3 min.", "r²SCAN single point with band energies, 4 runs (cell with vacuum): from 19 s (80 atoms, 25 k-points, bands at 12 k-points) to 2.2 min (200 atoms, 10 k-points, bands at 12 k-points) on 16 vCPUs (AMD EPYC), summing to 6.1 min.", "r²SCAN single point with band energies, 2 runs (40 atoms, bands at 1 k-point): 5 s (16 k-points) and 10 s (50 k-points) on 4 vCPUs (AMD EPYC).", "HSE06 single point with band energies (40 atoms, 16 k-points, bands at 1 k-point): 17 s on 16 vCPUs (AMD EPYC).", "HSE06 single point, 3 runs (cell with vacuum): from 15 s (40 atoms, 9 k-points) to 66 s (120 atoms, 3 k-points) on 16 vCPUs (AMD EPYC), summing to 2.4 min.", "Together these used 13 vCPU-hours.", "These runs were for 4 cuts of its faces together."]}}